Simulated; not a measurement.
{"formula": "CoPt2", "space_group": "I4/mmm", "property": "magnetic moments under pressure", "method": {"name": "r²SCAN, from cells of slightly less and more volume with the shape and atoms relaxed, at 0 K", "program": "dft", "known_error": "In our tests of r²SCAN on three strongly magnetic metals, the net moment's fall with pressure was within 12% of the measured one in two of them, but three times too small in YFe₂, and in 29 crystals whose d ln m/d ln V was 1 or more, another meta-GGA found no magnetic order in half, and typically differed by a factor of two in the rest."}, "notes": ["The values leave out spin–orbit coupling.", "The remaining notes are on the crystal's structure and ground state.", "r²SCAN can give a metal moments that are too large, or that the real one lacks, and can choose the wrong order."], "values": {"log_moment_slope_with_log_volume": 0.08, "hydrostatic_bulk_modulus_GPa": 237}, "structure": {"cell": {"a": 2.712, "c": 11.438}, "sites": [["Co", "2a", 0, 0, 0], ["Pt", "4e", 0, 0, 0.3426]], "relaxed_in": "r²SCAN", "starting_structure": "a calculated one from the Alexandria database"}, "ground_state": {"method": "r²SCAN", "program": "dft", "energy_above_hull_meV_per_atom": 0, "magnetic_order": "ferromagnetic"}, "notes_on_the_results": {"notes": ["With 2% less and more volume (steps of 0.02 in ln V), and the shape and atoms relaxed, in the same magnetic order, the pressure changes by +5.00 and −4.48 GPa, which is a bulk modulus of 237 GPa. Each 1% of volume changes a by 0.30% and c by 0.41%.", "The integral of the spin density's size, which is 1.03 μB per atom, changes by −0.22% when squeezed and by +0.10% when stretched, so d ln m/d ln V is 0.08. The net moment changes by −0.002 and −0.001 μB per formula unit."]}, "run_times": {"this_property": ["r²SCAN relaxation in a fixed cell, 5 runs (3 atoms, 4,608 k-points, spin-polarised): from 7 s (1 step) to 14 s (3 steps) on 16 vCPUs (AMD EPYC), summing to 50 s."]}}